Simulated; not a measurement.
{"formula": "CaY2Co", "space_group": "C2/m", "property": "altermagnetism and spin splitting", "method": {"name": "r²SCAN", "program": "dft", "known_error": "Its classing of a given order agreed with a second analysis for all 137 antiferromagnets in our tests, so it is as sure as the calculated order and structure."}, "notes": ["The remaining notes are on the crystal's structure and ground state.", "r²SCAN puts the magnetic metals Cr, Fe and Co too low in energy beside many of their compounds, so one that has been made can seem unstable, most of all where that element is among its competing phases.", "r²SCAN can give a metal moments that are too large, or that the real one lacks, and can choose the wrong order."], "values": {"is_altermagnet": false, "largest_spin_moment_within_a_sphere_μB": 1.29}, "structure": {"cell": {"a": 13.849, "b": 3.628, "c": 9.269, "beta": 90.4}, "sites": [["Ca", "4i", 0.1294, 0, 0.4767], ["Y", "4i", 0.2615, 0, 0.844], ["Y", "4i", 0.476, 0, 0.1752], ["Co", "4i", 0.103, 0, 0.0321]], "relaxed_in": "r²SCAN", "starting_structure": "a calculated one from the Alexandria database"}, "ground_state": {"method": "r²SCAN", "program": "dft", "energy_above_hull_meV_per_atom": 45, "magnetic_order": "antiferromagnetic"}, "notes_on_the_results": {"notes": ["In the calculated order, spins are parallel out to 3.63 Å, and opposed in all of the Co–Co pairs at 4.50 Å and in none at 4.65 Å. The real crystal's pattern can be another.", "It isn't an altermagnet, since a translation takes one spin's atoms to the other's, which makes the two spins' bands the same at every k-point. None of the orders that were searched is one."]}}